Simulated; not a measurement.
{"formula": "AlSnS2", "space_group": "P3m1", "property": "electric field gradients and quadrupole couplings", "method": {"name": "r²SCAN+rVV10", "program": "dft", "known_error": "In our tests on 74 crystals, 83 quadrupole couplings of various elements lay typically 10% from the measured ones, and within 25% four times in five, though small ones can be far off."}, "notes": ["The gradients are for atoms at rest. Vzz is the tensor's principal value of largest size. A coupling is the size of eQVzz/h, for the isotope's tabulated quadrupole moment Q (Stone, IAEA, INDC(NDS)-0833, 2021). A site's number counts its element's sites in the structure's order.", "Spin–orbit coupling is left out, which can move the gradients at and beside Sn. In our tests it moved some heavy elements' by next to nothing, and Bi's in Bi₂Se₃ by over half."], "caution": "Some of these results are doubtful; see the notes after them.", "values": {"sites": {"Al": {"Vzz_1e21_V_per_m2": 0.26, "asymmetry": 0.0, "Vzz_axis": "along c", "isotope": "27Al", "quadrupole_coupling_size_MHz": 0.928, "highest_NQR_line_MHz": 0.278}, "Sn": {"Vzz_1e21_V_per_m2": null}, "S1": {"Vzz_1e21_V_per_m2": 5.55, "asymmetry": 0.0, "isotope": "33S", "quadrupole_coupling_size_MHz": 9.32, "highest_NQR_line_MHz": 4.66}, "S2": {"Vzz_1e21_V_per_m2": 0.03}}}, "structure": {"cell": {"a": 3.46, "c": 7.983}, "sites": [["Al", "1a", 0, 0, 0], ["Sn", "1b", "1/3", "2/3", 0.4933], ["S", "1b", "1/3", "2/3", 0.1724], ["S", "1c", "2/3", "1/3", 0.8415]], "relaxed_in": "r²SCAN+rVV10", "starting_structure": "a calculated one from the Alexandria database"}, "ground_state": {"method": "r²SCAN+rVV10", "program": "dft", "energy_above_hull_meV_per_atom": 79, "magnetic_order": "none"}, "notes_on_the_results": {"notes": ["In 10²¹ V/m², Vzz comes out as +0.19 (asymmetry 0.00) at Sn. That isn't given as a value, since it changes much with the k-points.", "By Löwdin's projections, Al's p orbital along the axis of Vzz holds 0.59 electrons, and the two across it 0.57 each on average. These counts move charge from anions to cations, so they compare only between sites with like neighbours, and to about 0.03 electron. In our tests an imbalance of under 0.2 electron followed the gradient poorly.", "At S1 and S2, a coarser mesh of k-points may change the gradient by up to a quarter, or by 0.04 × 10²¹ V/m² where it is small.", "At S2 the asymmetry comes out as 0.00, and 33S's coupling and highest NQR line as 0.058 and 0.029 MHz. Only Vzz is given as a value, and it shows only that the gradient is near zero, since in a metal so small a one may be mostly the k-mesh's noise."]}, "run_times": {"this_property": ["r²SCAN+rVV10 single point with electric field gradients, 2 runs (4 atoms): 10 s (6,336 k-points) and 22 s (14,336 k-points) on 16 vCPUs.", "r²SCAN+rVV10 single point (4 atoms, 3,087 k-points): 32 s on 4 vCPUs (Intel Xeon).", "Together these used 11 vCPU-minutes."]}}